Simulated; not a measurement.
{"material": "amorphous Al₆₀Y₄₀ oxide", "family": "amorphous high-κ oxides", "design": {"base": "Al", "second": "Y", "second_percent": 40, "third": null, "third_percent": 0, "fourth": null, "fourth_percent": 0, "nitrogen": 0}, "nominal_atomic_percent": {"Al": 24.0, "O": 60.0, "Y": 16.0}, "method": "One cell of this glass, which learned potentials quenched from the melt and DFT then relaxed. One cell's values scatter about the glass's. Springs kept the hot anions from pairing. So fast a quench leaves more disorder than a real glass has, and the composition may really crystallise or unmix. VASP then calculated the cells in r²SCAN+rVV10 at one k-point, without spin. A cell counts as relaxed if no force is over 0.15 eV/Å. A learned potential proposes how the ions follow a strain or a field, and directions in which it slides are pinned. That can leave one cell's modulus a fifth too high. The moduli are Voigt's averages, an upper bound. Neighbours are counted within 1.32 times the cation's usual distance to its three nearest anions, and their means are over the cations. The mean bond length averages each kind of bond's median. The formation energy is from the elements' crystals and molecules, whose runs had their own cutoff and k-meshes, with no correction. The electrons' responses are plain r²SCAN's. The spectrum is of independent electrons on a finer mesh, with the empty bands raised by HSE06's shift. Tauc's line is fitted where α is 30,000 to 200,000 per cm, and no gap is given where it ends well below the cells' lowest transitions. The index is at 633 nm, from ε∞ in a finite field, with that spectrum's dispersion.", "check_against_measurements": {"summary": "Against measurements on dense films and bulk glasses of oxides and oxynitrides, this method's mean error, and its root-mean-square error in a change, were: density 1% low and 5% (45 cases); Young's modulus 18% low and 21% (29 cases); index 1% high and 3% (34 cases); dielectric constant κ 3% low and 37% (76 cases); Tauc gap 13% low and 23% (31 cases, and 1 with no value). Over amorphous materials of all sorts, they were 1% high and 2% for 50 bond lengths, and 1% high and 13% for 53 coordination numbers. No formation energy or thermal conductivity was compared.", "properties": {"density": {"bar": "met", "least_change_taken_as_resolved": "12%"}, "Young's modulus": {"bar": "missed, with an error in a change of 21% (23% among films), against a bar of 11% and 64% for predicting no change", "least_change_taken_as_resolved": "26%"}, "refractive index": {"bar": "missed, with an error in a change of 4.1% among films, against a bar of 3.5% and 19% for predicting no change", "least_change_taken_as_resolved": "7%"}, "dielectric constant κ": {"bar": "missed, with an error in a change of 37% (45% among films), against a bar of 15% and 90% for predicting no change", "least_change_taken_as_resolved": "57%"}, "Tauc gap": {"bar": "missed, with an error in a change of 23%, against a bar of 9% and 39% for predicting no change", "least_change_taken_as_resolved": "26%"}, "mean bond length": {"bar": "missed, with an error in a change of 2.7% among films, against a bar of 2% and 22% for predicting no change", "least_change_taken_as_resolved": "4%"}, "mean coordination number": {"bar": "missed, with an error in a change of 13% (15% among films), against a bar of 10% and 69% for predicting no change", "least_change_taken_as_resolved": "17%"}}}, "atoms_in_the_cell": {"Al": 24, "O": 60, "Y": 16}, "density_g_per_cm3": 4.008, "youngs_modulus_gpa": 131.637, "mean_coordination": 5.2, "mean_bond_length_angstrom": 2.051, "formation_energy_ev_per_atom": -3.498, "bulk_modulus_gpa": 102.333, "shear_modulus_gpa": 51.197, "failures": [], "structure_from_the_learned_potential": {"cubic_cell_side_angstrom": 10.806, "positions_angstrom": {"Al": [[10.383, 5.411, 0.67], [3.921, 5.495, 8.286], [6.921, 3.042, 9.044], [6.064, 9.62, 1.702], [7.7, 3.474, 6.174], [1.424, 8.181, 8.858], [8.57, 6.415, 5.186], [4.205, 9.42, 8.03], [5.514, 1.328, 6.679], [10.2, 10.422, 9.474], [1.856, 6.888, 0.808], [0.055, 2.968, 2.712], [5.639, 1.655, 1.532], [8.42, 0.408, 6.747], [1.303, 1.128, 0.554], [2.483, 4.091, 4.68], [3.515, 9.431, 0.037], [3.395, 8.533, 2.999], [4.764, 4.378, 10.507], [5.262, 2.24, 4.129], [9.386, 2.358, 10.722], [6.263, 7.09, 7.201], [1.689, 0.26, 7.5], [0.549, 5.947, 6.813]], "O": [[1.346, 5.373, 0.136], [1.061, 7.389, 5.64], [4.277, 1.386, 2.683], [10.064, 2.33, 4.134], [2.83, 8.378, 7.862], [6.686, 0.029, 6.938], [4.813, 9.644, 9.649], [6.924, 9.989, 3.149], [4.794, 2.558, 0.302], [10.015, 3.968, 10.331], [8.781, 2.09, 6.469], [8.93, 6.319, 0.121], [2.282, 8.172, 10.486], [5.595, 2.047, 8.311], [7.249, 7.127, 8.634], [4.652, 8.027, 4.118], [0.994, 0.09, 5.905], [9.0, 10.597, 8.246], [4.24, 3.697, 3.887], [2.994, 5.77, 4.543], [2.261, 2.495, 5.337], [10.016, 9.888, 2.844], [6.223, 2.646, 5.642], [5.236, 8.574, 6.931], [6.536, 4.279, 10.258], [10.61, 1.05, 10.441], [2.61, 0.098, 0.022], [4.659, 6.121, 9.772], [0.807, 4.73, 5.381], [8.733, 10.271, 5.296], [4.307, 9.237, 1.625], [1.5, 1.904, 8.105], [2.029, 2.608, 10.766], [6.657, 2.323, 2.868], [7.141, 7.328, 5.666], [0.288, 6.925, 8.567], [4.715, 0.761, 5.148], [3.517, 0.189, 7.607], [10.661, 4.362, 7.68], [2.145, 9.379, 3.825], [2.802, 7.055, 2.267], [0.862, 9.889, 8.656], [2.326, 5.631, 7.545], [9.5, 7.217, 3.895], [1.252, 1.558, 2.27], [6.742, 5.786, 2.208], [10.124, 4.663, 2.295], [9.31, 2.311, 1.681], [8.06, 4.686, 4.897], [6.316, 0.279, 0.761], [4.947, 5.958, 6.955], [0.241, 7.08, 1.532], [3.696, 3.912, 9.093], [6.966, 8.524, 0.717], [7.591, 4.12, 7.796], [4.159, 4.906, 1.264], [9.565, 6.39, 6.579], [9.23, 9.532, 10.601], [1.57, 4.013, 3.072], [7.953, 1.845, 9.85]], "Y": [[6.675, 6.503, 10.745], [8.015, 4.176, 2.733], [0.18, 2.722, 6.189], [4.725, 5.812, 3.122], [9.189, 8.257, 1.617], [6.414, 9.356, 5.146], [3.625, 1.682, 9.368], [3.295, 7.306, 5.973], [10.726, 9.168, 4.833], [8.728, 0.699, 3.29], [0.775, 6.136, 3.633], [3.084, 3.13, 1.814], [7.272, 10.211, 9.742], [2.563, 0.688, 4.228], [1.332, 4.028, 9.184], [9.088, 5.715, 8.621]]}}, "structure_relaxed_by_dft": {"cubic_cell_side_angstrom": 10.788, "positions_angstrom": {"Al": [[10.366, 5.403, 0.68], [3.913, 5.473, 8.248], [6.91, 3.037, 9.021], [6.051, 9.608, 1.693], [7.674, 3.468, 6.158], [1.426, 8.165, 8.847], [8.552, 6.4, 5.172], [4.208, 9.413, 8.006], [5.478, 1.317, 6.668], [10.182, 10.398, 9.463], [1.849, 6.879, 0.815], [0.058, 2.954, 2.712], [5.628, 1.654, 1.517], [8.389, 0.407, 6.745], [1.302, 1.125, 0.55], [2.496, 4.078, 4.687], [3.511, 9.418, 0.034], [3.39, 8.527, 2.997], [4.759, 4.373, 10.479], [5.251, 2.222, 4.114], [9.371, 2.35, 10.7], [6.251, 7.079, 7.184], [1.682, 0.257, 7.486], [0.547, 5.937, 6.8]], "O": [[1.357, 5.346, 0.172], [1.055, 7.378, 5.635], [4.265, 1.388, 2.666], [10.065, 2.309, 4.138], [2.825, 8.38, 7.846], [6.659, 0.028, 6.947], [4.808, 9.637, 9.627], [6.937, 9.953, 3.129], [4.78, 2.567, 0.297], [9.997, 3.966, 10.322], [8.757, 2.087, 6.466], [8.903, 6.299, 0.13], [2.276, 8.161, 10.474], [5.578, 2.054, 8.292], [7.234, 7.139, 8.624], [4.649, 8.025, 4.114], [0.97, 0.102, 5.897], [8.987, 10.56, 8.227], [4.238, 3.687, 3.883], [2.998, 5.76, 4.535], [2.289, 2.49, 5.37], [10.005, 9.863, 2.847], [6.202, 2.631, 5.629], [5.232, 8.557, 6.914], [6.532, 4.266, 10.245], [10.591, 1.048, 10.421], [2.605, 0.099, 0.014], [4.653, 6.109, 9.729], [0.814, 4.721, 5.375], [8.7, 10.26, 5.287], [4.297, 9.228, 1.621], [1.492, 1.896, 8.101], [2.025, 2.606, 10.747], [6.645, 2.317, 2.859], [7.124, 7.308, 5.648], [0.298, 6.897, 8.576], [4.719, 0.733, 5.118], [3.518, 0.197, 7.567], [10.636, 4.354, 7.664], [2.143, 9.366, 3.84], [2.787, 7.051, 2.277], [0.862, 9.871, 8.64], [2.321, 5.629, 7.518], [9.483, 7.198, 3.885], [1.251, 1.554, 2.265], [6.761, 5.813, 2.223], [10.117, 4.65, 2.302], [9.296, 2.307, 1.679], [8.048, 4.67, 4.879], [6.308, 0.28, 0.748], [4.942, 5.942, 6.925], [0.229, 7.068, 1.526], [3.68, 3.908, 9.074], [6.944, 8.508, 0.705], [7.571, 4.127, 7.777], [4.195, 4.926, 1.265], [9.548, 6.393, 6.566], [9.223, 9.497, 10.591], [1.569, 3.99, 3.088], [7.943, 1.843, 9.822]], "Y": [[6.65, 6.49, 10.73], [8.005, 4.17, 2.712], [0.183, 2.709, 6.187], [4.745, 5.812, 3.143], [9.141, 8.227, 1.638], [6.401, 9.344, 5.128], [3.608, 1.683, 9.343], [3.285, 7.306, 5.952], [10.692, 9.15, 4.834], [8.719, 0.695, 3.283], [0.781, 6.121, 3.631], [3.079, 3.157, 1.802], [7.257, 10.158, 9.709], [2.535, 0.7, 4.211], [1.32, 4.03, 9.174], [9.071, 5.722, 8.612]]}}, "run_times": ["melt and quench on the learned potential PET-MAD-S 1.6 (with VASP's single points, to correct its pressure), 6 runs (100 atoms): 3,763 to 8,430 s each on 4 vCPUs (AMD EPYC, Intel Xeon).", "r²SCAN+rVV10 relaxation in VASP, 6 runs (100 atoms): 219 to 526 s each on 16 vCPUs (AMD EPYC, Intel Xeon).", "r²SCAN response to a field in VASP, 4 runs (100 atoms): 1,096 to 1,952 s each on 16 vCPUs (AMD EPYC, Intel Xeon).", "r²SCAN+rVV10 force constants in VASP, 4 runs (100 atoms): 357 to 592 s each on 16 vCPUs (AMD EPYC, Intel Xeon).", "r²SCAN+rVV10 elastic constants in VASP, 6 runs (100 atoms): 627 to 1,098 s each on 16 vCPUs (AMD EPYC, Intel Xeon).", "HSE06 levels in VASP, 4 runs (100 atoms): 173 to 287 s each on 16 vCPUs (AMD EPYC, Intel Xeon).", "r²SCAN optical spectrum in VASP, 4 runs (100 atoms): 446 to 1,291 s each on 16 vCPUs (AMD EPYC, Intel Xeon)."]}